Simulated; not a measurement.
{"formula": "Mg2Ge3O8", "space_group": "C2/m", "property": "point defect", "of": {"defect": "N on O's site", "site": ["O", "4i", 0.0999, 0, 0.3728]}, "method": {"name": "HSE06 supercell at one k-point, with the atoms held where r²SCAN left them after a search in PBEsol, and corrected for its size", "program": "VASP 6.6.1, with our DFT code for the band gap and the permittivities, and pydefect 0.10.1 for the correction", "known_error": "Only two deep acceptors' levels were checked, which were 0.06 and 0.13 eV deeper than measured."}, "notes": ["Only the nearest neighbours are listed, so longer bonds may be left out.", "The remaining notes are on the crystal's structure and ground state.", "The gap in r²SCAN is typically 20 to 30% too narrow, by our tests."], "caution": "Some of these results are doubtful; see the notes after them.", "structure": {"cell": {"a": 9.912, "b": 5.691, "c": 4.882, "beta": 102.67}, "sites": [["Mg", "4i", 0.2874, 0, 0.8953], ["Ge", "2a", 0, 0, 0], ["Ge", "4h", 0, 0.2603, 0.5], ["O", "4i", 0.0999, 0, 0.3728], ["O", "4i", 0.3946, 0, 0.5992], ["O", "8j", 0.1135, 0.2262, 0.8697]], "relaxed_in": "r²SCAN", "starting_structure": "a calculated one from the Alexandria database"}, "values": {"host_band_gap_eV": 5.32, "stable_charges": [0, -1], "further_charges_may_be_stable": true, "transition_levels": [{"charges": "0/-1", "above_valence_band_eV": 2.33, "below_conduction_band_eV": 2.98}]}, "ground_state": {"method": "r²SCAN", "program": "our DFT code", "energy_above_hull_meV_per_atom": 37, "magnetic_order": "none"}, "notes_on_the_results": {"notes": ["Charges from +1 to −1 were calculated, in a supercell of 78 atoms whose images lie 9.8 Å apart. There, at one mean-value k-point, away from Γ, VASP relaxed ten defect structures with PBEsol, and then, with r²SCAN, the best at each charge that the defect held. A relaxation stops, often at its first step in the second functional, once it is predicted to gain under 4 meV more in the first or 8 meV in the second, and that gain is counted. One that runs out of steps may have up to 50 meV left. The size correction (after Kumagai and Oba) uses a static permittivity of 7.5 to 10.8 by axis. Of three sites it is on the one that is lowest at a charge of −1, by 0.54 and 0.80 eV in PBEsol. Its other charges were started only there, and on another site its levels may differ.", "VASP then ran HSE06 on three of the defect's structures and on the perfect cell, with the atoms held. Those are the states that were stable in r²SCAN or might become so, and the hybrid hasn't tested any other charge. The valence-band top is the perfect cell's highest level, moved by r²SCAN's step from its k-point to the true top, and the gap of 5.3 eV is HSE06's by our DFT code.", "The study in r²SCAN has these doubts. At a charge of +1, but for the move of the valence-band top to HSE06's, holes are bound hardly more deeply than in the perfect crystal, if at all, and may lie on the host. So that charge isn't counted. Whether a charge more positive than 0 is stable isn't known, since that turns on an energy that this method can't give. The hybrid ran only on its structures, so a level beside a charge of +1 isn't settled here either.", "As the Fermi level rises through the gap, the defect's charge goes from 0 to −1. (0/−1) lies 2.33 eV above the valence-band top and 2.98 eV below the conduction-band bottom. No positive state was found to be stable in the gap (though the crossing (+1/0) lies only 0.04 eV inside the valence band).", "Counting from the valence-band top, the study from r²SCAN's energies, in the same gap, has (+1/0) at 0.44 eV; (0/−1) at 2.43 eV. Not all of that study's levels are settled.", "At a charge of −1, it has 3 Ge at 1.87 to 1.91 Å, where O had 3 Ge at 1.87 to 1.96 Å. At a charge of 0, with one unpaired electron and 70% of the atoms' spin on one N, it has 3 Ge at 1.90 to 1.96 Å, where O had 3 Ge at 1.87 to 1.96 Å.", "At a charge of +1, HSE06 leaves a force of 0.8 eV/Å, net of any in the perfect cell, on an atom of a localised state that misses being stable by 0.04 eV, so that state might gain up to some tenths of an eV by relaxing.", "HSE06 often makes so wide a gap too narrow, by a few tenths of an eV or, in the widest, by over 2 eV, so levels may lie further from one edge or both than is given, and one just inside the true gap may be missed."]}, "run_times": {"this_property": ["Our DFT code, r²SCAN single point (13 atoms, 64 k-points): 5 s on 4 vCPUs (AMD EPYC 9R45).", "Our DFT code, HSE06 single point with band energies (13 atoms, 48 k-points, bands at 1 k-point): 29 s on 16 vCPUs (AMD EPYC).", "Our DFT code, r²SCAN single point with band energies (13 atoms, 150 k-points, bands at 4 k-points): 8 s on 4 vCPUs (Intel Xeon Platinum 8488C).", "Our DFT code, r²SCAN DFPT Γ-point phonons, permittivity and Born charges with their ground state (13 atoms, 64 k-points, further k-points of its own for the field's response): 82 s on 4 vCPUs (Intel Xeon Platinum 8259CL).", "pydefect, finite-size charge corrections, 12 runs: 2 to 3 s each on 4 vCPUs (AMD EPYC), summing to 28 s.", "Its runs, timed or not, include those on the perfect crystal, and the semilocal search for the defect's structures."]}}